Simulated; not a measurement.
{"formula": "YNiIn", "space_group": "Pnma", "property": "Bader charges", "method": {"name": "r²SCAN, with Bader's analysis of the density", "program": "our DFT code", "known_error": "In our tests on over 100 crystals, our DFT code's and VASP's mean charges of an element differed by 0.01 e in the median, and by about 0.3 e at most, in perchlorates, where our DFT code's match a calculation with all the electrons."}, "notes": ["A Bader charge is not an oxidation state: in a salt it's usually smaller, and in an alloy it also counts how the atoms share the space.", "Our own script averages the atoms' charges, and gives any maximum of the density on a bond between two like atoms of a non-metal or metalloid to those atoms.", "Electrons between the atoms, as in an electride, count as an atom's unless the density has a maximum there."], "caution": "The crystal's structure or ground state is in some doubt; see the notes after the results.", "structure": {"cell": {"a": 6.897, "b": 4.386, "c": 7.978}, "sites": [["Y", "4c", 0.0304, 0.25, 0.1797], ["Ni", "4c", 0.2606, 0.25, 0.8821], ["In", "4c", 0.1517, 0.25, 0.5634]], "relaxed_in": "r²SCAN", "starting_structure": "a calculated one from the Alexandria database"}, "values": {"mean_charges_e": {"Y": 1.59, "Ni": -1.13, "In": -0.46}, "mean_basin_volumes_Å3": {"Y": 16.3, "Ni": 20.4, "In": 23.6}}, "ground_state": {"method": "r²SCAN", "program": "our DFT code", "energy_above_hull_meV_per_atom": 19, "magnetic_order": "none"}, "notes_on_the_results": {"notes": ["The remaining notes are on the crystal's structure and ground state.", "Another structure of this formula, one from the Materials Project in space group P-62m, lies 16 meV per atom below the crystal."]}, "run_times": {"this_property": ["Our DFT code, r²SCAN single point with Bader charges (12 atoms, 360 k-points): 31 s on 4 vCPUs (AMD EPYC)."]}}